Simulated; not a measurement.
{"series": "Guests making the same hops into vacancies of amorphous Zr₄₁Si₁₁N₄₈, in which only the guest changes", "guest": "B", "host": "amorphous Zr₄₁Si₁₁N₄₈", "what": "One B atom on a site of Zr, hopping into a vacancy of that site's element beside it. A real glass needn't diffuse by vacancies, which can close up, above all when it's warm.", "method": "Plane-wave PAW DFT in our DFT code, in neutral cells at the host's own lattice, with a Gaussian smearing of 0.1 eV and no vibrational terms. r²SCAN relaxed the atoms to about 0.025 eV/Å, and ran climbing-image elastic bands to 0.06, at the one k-point (¼, ¼, ¼) and without the program's default test that a top has only one unstable direction. Its energies are single points with a search for lower electronic states, on a shifted 2×2×2 mesh, with a smooth cutoff centred on 510 eV, and are extrapolated to no smearing. PBEsol and RPBE have the same structures, scaled to the host's volume in that functional, with no relaxation or search of their own, so a very low barrier can come out negative. They start from r²SCAN's state, or for a foreign guest from V to Ni afresh, with a moment on it.", "search": "The learned potential PET-MAD-S 1.6 tried 24 random vacancies, each with up to three of its nearest like atoms. 19 stayed open at both ends of a hop with a barrier, and each took its easiest such hop. r²SCAN ran 11 of them for the host's own atom, and these are among those that it confirmed. So they aren't a fair sample of all its sites, and probably favour that atom over a guest. A guest starts from that atom's band. The potential also relaxed three bowed paths for it, and r²SCAN ran the lowest that went another way, if that was about as low. Other neighbours' hops, and the vacancy's way back round the guest, weren't tried.", "definitions": "The substitution energy is that of exchanging a host atom for the guest, with both elements as reservoirs. It and the binding count from any lower state to which the host relaxed once its atom was put back (host_settled_by_eV). A vacancy's formation energy is against its own element too. The binding is positive where the guest makes the vacancy cheaper to form. The barrier is the path's top over its start. The activation over the host's own atom is the guest's barrier, less that atom's on the same hop and less the binding. An element's reference is its crystal, relaxed in each functional: α-rhombohedral B; hexagonal close-packed Zr. A rate is (kT/h) exp(−barrier/kT), with that prefactor assumed, for a guest that is already at the start. It ignores the hop back, and so is no rate of diffusion. Neighbours lie within 0.45 Å of the sum of the two covalent radii. Charges and volumes are Bader's, and are null where the program warned of unstable basins at or beside the guest, and for Be, whose charges proved erratic. Moments are Hirshfeld's, and in a host that is otherwise no magnet a small one on the cell alone may be an artefact. atoms_near lists those within 3.6 Å of the guest, by their x, y and z from it in Å. band is at the one k-point, and gives each image's distance of the guest from its start in Å, and its energy in eV. Of the other bands, an unfinished one was usually stopped as too high, so its top is no saddle, and one to no well ends under 0.05 eV below its top. band's_warnings are the program's own codes. estimated_change_at_a_relaxed_volume_eV comes from the pressures and the bulk modulus, and isn't included in any value.", "lab_check": "This sort of host hasn't been checked. In metallic glasses, changes between guests in the main method's mean activation over the host's own atom missed those in measured activation energies of diffusion by 105% of their size.", "known_errors": "Sites differ, and one guest's barriers in one host scatter by a median 60% of their mean. A missed path leaves a barrier too high. Twice as many bowed paths from another seed moved 48 barriers by a mean of 0.000 eV (0.0% of their mean size). Going from the one k-point to the mesh moved 1309 barriers of voids and vacancies by a mean of 0.05 eV (5% of their mean size), and a 3×3×3 mesh then moved 16 voids' barriers by a mean of 0.02 eV (1% of their mean size). VASP's r²SCAN, on the same structures, differed from 23 barriers by a mean of 0.005 eV (0.5% of their mean size). The test of a top's order left 13 voids' barriers unchanged, 12 of them in metallic glasses. Three more, in trial cells of nitrides, gave no comparison, as the repeat found a lower start. No larger cell was tried.", "the_host": {"cells": "3 periodic cells with no surface, chosen from four or five for a low energy and no strong Bragg peak, though so small a cell can be partly ordered or demixed. Learned potentials quenched them from the melt (NEP89, under 1 GPa, at about 100 and 500 K/ps; PET-MAD-S 1.6 at about 200 K/ps), with springs to keep hot anions from pairing. The learned PET-MAD-S 1.6 annealed each briefly and kept whichever of 430 or more local disturbances, swaps of unlike atoms among them, lowered it, and r²SCAN relaxed it to about zero stress. Such a glass can still settle further, and a deposited film can be more porous, less pure or crystalline.", "atoms_in_a_cell": {"N": 54, "Si": 12, "Zr": 46}, "in_r²SCAN_without_spin": {"density_g_cm3": 5.44, "one_cell's_rough_bulk_modulus_GPa": 140, "states_at_the_Fermi_level_per_eV_and_atom": 0.15}}, "over_the_hops": {"on_Zr_sites": {"substitution_energy_eV": {"count": 4, "mean": {"r²SCAN": 2.51, "PBEsol": 2.62, "RPBE": 2.16}, "r²SCAN's_range": [2.01, 3.17], "r²SCAN's_standard_error": 0.28, "methods'_agreement_beyond_0.05_eV": {"on_each_member's_sign": {"agree": 4, "disagree": 0}, "on_each_pair's_order": {"agree": 5, "disagree": 0, "too_close_to_tell": 1}}}, "binding_to_the_vacancy_eV": {"count": 3, "mean": {"r²SCAN": 0.07, "PBEsol": -0.04, "RPBE": 0.1}, "r²SCAN's_range": [0.03, 0.14], "r²SCAN's_standard_error": 0.04, "methods'_agreement_beyond_0.05_eV": {"on_each_member's_sign": {"agree": 0, "disagree": 2, "too_close_to_tell": 1}, "on_each_pair's_order": {"agree": 0, "disagree": 2, "too_close_to_tell": 1}}}, "barrier_eV": {"count": 4, "mean": {"r²SCAN": 1.27, "PBEsol": 1.26, "RPBE": 1.17}, "r²SCAN's_range": [0.6, 2.54], "r²SCAN's_standard_error": 0.45, "methods'_agreement_beyond_0.05_eV": {"on_each_member's_sign": {"agree": 4, "disagree": 0}, "on_each_pair's_order": {"agree": 6, "disagree": 0}}}, "activation_over_the_host's_own_atom_eV": {"count": 3, "mean": {"r²SCAN": -0.98, "PBEsol": -0.87, "RPBE": -0.93}, "r²SCAN's_range": [-2.16, 0.07], "r²SCAN's_standard_error": 0.65, "methods'_agreement_beyond_0.05_eV": {"on_each_member's_sign": {"agree": 2, "disagree": 0, "too_close_to_tell": 1}, "on_each_pair's_order": {"agree": 3, "disagree": 0}}}}}, "hops": [{"hop": 1, "cell": 1, "between_sites_of": "Zr", "left_the_site": "With no vacancy beside it, the guest slid 1.0 Å off the site.", "no_binding": "The guest's places with and without the vacancy are 1.2 Å apart, so the difference between two sites might count as binding.", "doubts": ["At the start, the guest lies over 1 Å from its place in the hop of the host's own atom.", "Some of these results are doubtful; see the notes after them."], "barrier_eV": {"r²SCAN": 2.54, "PBEsol": 2.43, "RPBE": 2.38}, "end_over_start_eV": {"r²SCAN": 1.71, "PBEsol": 1.69, "RPBE": 1.57}, "substitution_energy_eV": {"r²SCAN": 2.07, "PBEsol": 2.2, "RPBE": 1.78}, "barrier_of_the_host's_own_atom_eV": {"r²SCAN": 2.61, "PBEsol": 2.78, "RPBE": 2.51}, "vacancy's_formation_energy_with_no_guest_eV": {"r²SCAN": 1.91, "PBEsol": 2.04, "RPBE": 1.53}, "log10_of_the_hop's_rate_per_s": {"100 °C": {"r²SCAN": -21.4, "PBEsol": -19.9, "RPBE": -19.2, "spread": 2.2}, "400 °C": {"r²SCAN": -5.8, "PBEsol": -5.0, "RPBE": -4.7, "spread": 1.1}}, "host_settled_by_eV": {"r²SCAN": 0.08}, "in_r²SCAN": {"with_no_vacancy": {"distance_from_the_site_Å": 1.0, "neighbours": {"N": {"count": 2, "shortest_Å": 1.44, "mean_Å": 1.45}, "Si": {"count": 1, "shortest_Å": 2.15, "mean_Å": 2.15}, "Zr": {"count": 3, "shortest_Å": 2.77, "mean_Å": 2.82}}, "charge_e": 1.33, "volume_Å³": 6.1, "moment_μB": 0.0}, "at_the_start": {"neighbours": {"N": {"count": 3, "shortest_Å": 1.47, "mean_Å": 1.49}, "Zr": {"count": 1, "shortest_Å": 2.68, "mean_Å": 2.68}}, "charge_e": 2.26, "volume_Å³": 2.1, "moment_μB": 0.0, "cell's_moment_μB": 0.1}, "at_the_top": {"neighbours": {"N": {"count": 1, "shortest_Å": 1.36, "mean_Å": 1.36}, "Si": {"count": 1, "shortest_Å": 2.16, "mean_Å": 2.16}, "Zr": {"count": 3, "shortest_Å": 2.63, "mean_Å": 2.75}}, "charge_e": 0.62, "volume_Å³": 10.3, "moment_μB": 0.0}, "moving_most_across_the_top": "N, 2.1 Å from the guest", "at_the_end": {"neighbours": {"N": {"count": 2, "shortest_Å": 1.4, "mean_Å": 1.42}, "Si": {"count": 1, "shortest_Å": 2.32, "mean_Å": 2.32}, "Zr": {"count": 3, "shortest_Å": 2.7, "mean_Å": 2.73}}, "charge_e": 1.54, "volume_Å³": 5.6, "moment_μB": 0.0, "cell's_moment_μB": 0.4}, "jump_Å": 3.68, "neighbours_left_behind": 3, "other_atoms_that_moved_over_1_Å": ["N 1.3", "N 1.0"], "band": [[0.0, 0.0], [0.5, 0.58], [1.1, 0.86], [1.9, 1.83], [2.8, 2.24], [3.1, 2.15], [3.7, 2.58], [3.7, 1.76]], "other_bands'_tops_eV": ["2.80 (unfinished)"], "moved_with_spin": false, "rise_in_the_cell's_pressure_from_start_to_top_GPa": 0.39, "estimated_change_at_a_relaxed_volume_eV": {"barrier": 0.01}}, "notes_on_the_results": {"doubts": ["At the end, the guest lies over 1 Å from its place in the hop of the host's own atom."]}}, {"hop": 2, "cell": 2, "between_sites_of": "Zr", "left_the_site": "With no vacancy beside it, the guest slid 1.1 Å off the site.", "doubts": ["At the start, the guest lies over 1 Å from its place in the hop of the host's own atom."], "barrier_eV": {"r²SCAN": 1.25, "PBEsol": 1.43, "RPBE": 1.09}, "end_over_start_eV": {"r²SCAN": -0.2, "PBEsol": 0.04, "RPBE": -0.24}, "substitution_energy_eV": {"r²SCAN": 3.17, "PBEsol": 3.3, "RPBE": 2.83}, "binding_to_the_vacancy_eV": {"r²SCAN": 0.05, "PBEsol": 0.15, "RPBE": 0.16}, "activation_over_the_host's_own_atom_eV": {"r²SCAN": -0.85, "PBEsol": -0.91, "RPBE": -0.85}, "barrier_of_the_host's_own_atom_eV": {"r²SCAN": 2.05, "PBEsol": 2.2, "RPBE": 1.78}, "vacancy's_formation_energy_with_no_guest_eV": {"r²SCAN": 2.21, "PBEsol": 2.77, "RPBE": 2.02}, "log10_of_the_hop's_rate_per_s": {"100 °C": {"r²SCAN": -4.0, "PBEsol": -6.5, "RPBE": -1.8, "spread": 4.7}, "400 °C": {"r²SCAN": 3.8, "PBEsol": 2.4, "RPBE": 5.0, "spread": 2.6}}, "in_r²SCAN": {"with_no_vacancy": {"distance_from_the_site_Å": 1.1, "neighbours": {"N": {"count": 3, "shortest_Å": 1.46, "mean_Å": 1.49}, "Zr": {"count": 5, "shortest_Å": 2.44, "mean_Å": 2.78}}, "charge_e": 2.17, "volume_Å³": 2.3, "moment_μB": 0.0, "cell's_moment_μB": 0.3}, "at_the_start": {"neighbours": {"N": {"count": 3, "shortest_Å": 1.44, "mean_Å": 1.48}, "Zr": {"count": 3, "shortest_Å": 2.37, "mean_Å": 2.77}}, "charge_e": 2.19, "volume_Å³": 2.3, "moment_μB": 0.0}, "at_the_top": {"neighbours": {"N": {"count": 2, "shortest_Å": 1.34, "mean_Å": 1.36}, "Zr": {"count": 3, "shortest_Å": 2.48, "mean_Å": 2.68}}, "charge_e": 2.09, "volume_Å³": 3.2, "moment_μB": 0.0}, "moving_most_across_the_top": "N, 2.6 Å from the guest", "at_the_end": {"neighbours": {"N": {"count": 3, "shortest_Å": 1.44, "mean_Å": 1.48}, "Zr": {"count": 3, "shortest_Å": 2.69, "mean_Å": 2.76}}, "charge_e": 2.26, "volume_Å³": 1.9, "moment_μB": 0.0, "cell's_moment_μB": 0.9}, "jump_Å": 2.17, "neighbours_left_behind": 2, "other_atoms_that_moved_over_1_Å": ["Zr 2.8", "N 1.2", "N 1.1"], "band": [[0.0, 0.0], [0.8, 0.47], [1.4, 0.14], [1.4, 0.27], [1.6, 0.79], [1.7, 0.98], [1.8, 1.06], [1.8, 1.31], [2.2, 0.26], [2.2, -0.05]], "other_bands'_tops_eV": ["1.32"], "moved_with_spin": false, "rise_in_the_cell's_pressure_from_start_to_top_GPa": 1.49, "estimated_change_at_a_relaxed_volume_eV": {"barrier": 0.05}}, "notes_on_the_results": {"doubts": ["At the end, a host atom lies over 1 Å from its place in the hop of the host's own atom."]}}, {"hop": 3, "cell": 2, "between_sites_of": "Zr", "doubts": ["At the start, the guest lies over 1 Å from its place in the hop of the host's own atom.", "Some of these results are doubtful; see the notes after them."], "barrier_eV": {"r²SCAN": 0.6, "PBEsol": 0.4, "RPBE": 0.54}, "end_over_start_eV": {"r²SCAN": -0.1, "PBEsol": -0.21, "RPBE": -0.02}, "substitution_energy_eV": {"r²SCAN": 2.01, "PBEsol": 2.23, "RPBE": 1.8}, "binding_to_the_vacancy_eV": {"r²SCAN": 0.14, "PBEsol": -0.19, "RPBE": 0.08}, "activation_over_the_host's_own_atom_eV": {"r²SCAN": 0.07, "PBEsol": 0.27, "RPBE": 0.02}, "barrier_of_the_host's_own_atom_eV": {"r²SCAN": 0.39, "PBEsol": 0.32, "RPBE": 0.45}, "vacancy's_formation_energy_with_no_guest_eV": {"r²SCAN": 4.47, "PBEsol": 4.95, "RPBE": 3.87}, "log10_of_the_hop's_rate_per_s": {"100 °C": {"r²SCAN": 4.8, "PBEsol": 7.5, "RPBE": 5.6, "spread": 2.7}, "400 °C": {"r²SCAN": 8.7, "PBEsol": 10.1, "RPBE": 9.1, "spread": 1.4}}, "in_r²SCAN": {"with_no_vacancy": {"distance_from_the_site_Å": 0.9, "neighbours": {"N": {"count": 3, "shortest_Å": 1.46, "mean_Å": 1.5}, "Zr": {"count": 4, "shortest_Å": 2.55, "mean_Å": 2.8}}, "charge_e": 2.19, "volume_Å³": 2.2, "moment_μB": 0.0}, "at_the_start": {"neighbours": {"N": {"count": 2, "shortest_Å": 1.34, "mean_Å": 1.34}, "Zr": {"count": 5, "shortest_Å": 2.55, "mean_Å": 2.82}}, "charge_e": 2.09, "volume_Å³": 3.0, "moment_μB": 0.0, "atoms_near": "N 1.31 -0.08 -0.22; N -1.27 -0.09 0.45; Zr 0.88 -2.01 1.29; Zr -1.27 1.69 1.83; Zr -2.42 -0.20 -1.51; Zr 1.54 2.36 0.54; N 0.29 -2.93 -0.52; N -0.52 2.95 0.24; Zr 1.23 -1.88 -2.02; N 0.80 1.51 2.54; N -0.82 -1.31 -2.64; N -0.19 -1.70 3.03"}, "at_the_top": {"neighbours": {"N": {"count": 2, "shortest_Å": 1.39, "mean_Å": 1.4}, "Zr": {"count": 3, "shortest_Å": 2.58, "mean_Å": 2.62}}, "charge_e": 2.04, "volume_Å³": 2.9, "moment_μB": 0.0}, "moving_most_across_the_top": "N, 2.1 Å from the guest", "at_the_end": {"neighbours": {"N": {"count": 2, "shortest_Å": 1.35, "mean_Å": 1.35}, "Zr": {"count": 4, "shortest_Å": 2.47, "mean_Å": 2.78}}, "charge_e": 2.07, "volume_Å³": 3.2, "moment_μB": 0.0}, "jump_Å": 1.89, "neighbours_left_behind": 3, "other_atoms_that_moved_over_1_Å": [], "band": [[0.0, 0.0], [0.3, 0.16], [0.6, 0.57], [0.7, 0.1], [0.6, 0.02], [0.8, 0.43], [1.2, 0.37], [1.6, -0.51], [1.7, -0.59], [1.8, -0.08], [1.9, -0.09]], "band's_warnings": ["neb_end_point"], "other_bands'_tops_eV": ["0.67"], "moved_with_spin": false, "rise_in_the_cell's_pressure_from_start_to_top_GPa": -0.26, "estimated_change_at_a_relaxed_volume_eV": {"barrier": -0.01}}, "notes_on_the_results": {"doubts": ["Between its ends the band dips 0.5 eV below both, so the barrier isn't that of leaving the lowest state on the way.", "At the end, the guest lies over 1 Å from its place in the hop of the host's own atom."]}}, {"hop": 4, "cell": 3, "between_sites_of": "Zr", "left_the_site": "With no vacancy beside it, the guest slid 1.1 Å off the site.", "doubts": ["At the start, the guest lies over 1 Å from its place in the hop of the host's own atom.", "Some of these results are doubtful; see the notes after them."], "barrier_eV": {"r²SCAN": 0.7, "PBEsol": 0.79, "RPBE": 0.67}, "substitution_energy_eV": {"r²SCAN": 2.81, "PBEsol": 2.74, "RPBE": 2.24}, "binding_to_the_vacancy_eV": {"r²SCAN": 0.03, "PBEsol": -0.08, "RPBE": 0.06}, "activation_over_the_host's_own_atom_eV": {"r²SCAN": -2.16, "PBEsol": -1.96, "RPBE": -1.96}, "barrier_of_the_host's_own_atom_eV": {"r²SCAN": 2.83, "PBEsol": 2.83, "RPBE": 2.58}, "vacancy's_formation_energy_with_no_guest_eV": {"r²SCAN": 5.22, "PBEsol": 5.4, "RPBE": 4.23}, "log10_of_the_hop's_rate_per_s": {"100 °C": {"r²SCAN": 3.4, "PBEsol": 2.2, "RPBE": 3.8, "spread": 1.6}, "400 °C": {"r²SCAN": 7.9, "PBEsol": 7.2, "RPBE": 8.1, "spread": 0.9}}, "in_r²SCAN": {"with_no_vacancy": {"distance_from_the_site_Å": 1.1, "neighbours": {"N": {"count": 3, "shortest_Å": 1.46, "mean_Å": 1.48}, "Zr": {"count": 2, "shortest_Å": 2.53, "mean_Å": 2.71}}, "charge_e": 2.24, "volume_Å³": 2.4, "moment_μB": 0.0}, "at_the_start": {"neighbours": {"N": {"count": 3, "shortest_Å": 1.44, "mean_Å": 1.46}, "Zr": {"count": 1, "shortest_Å": 2.49, "mean_Å": 2.49}}, "charge_e": 2.26, "volume_Å³": 2.2, "moment_μB": 0.0, "cell's_moment_μB": 0.5, "atoms_near": "N 0.39 1.30 0.49; N -1.38 -0.41 0.07; N 1.16 -0.95 -0.06; Zr 1.47 0.08 2.00; Zr -2.72 -0.70 -1.39; Zr 0.98 -3.01 -0.36; Zr -2.36 -1.41 1.66; N -0.86 -3.05 0.73; N 0.92 1.36 -2.84; Zr 1.51 2.83 0.87; Zr 3.28 -0.88 -0.93"}, "at_the_top": {"neighbours": {"N": {"count": 2, "shortest_Å": 1.34, "mean_Å": 1.35}, "Zr": {"count": 1, "shortest_Å": 2.61, "mean_Å": 2.61}}, "charge_e": 2.18, "volume_Å³": 3.0, "moment_μB": 0.0, "cell's_moment_μB": 0.6, "atoms_near": "N 0.67 1.10 0.38; N -1.14 -0.72 0.00; N 1.71 -1.35 -0.08; Zr 1.85 -0.32 1.81; Zr -2.43 -1.10 -1.53; Zr -2.05 -1.82 1.59; Zr 1.93 2.54 0.82; N 1.27 1.02 -2.96; N -0.49 -3.41 0.62"}, "moving_most_across_the_top": "the guest", "jump_Å": 2.12, "neighbours_left_behind": 1, "other_atoms_that_moved_over_1_Å": ["N 1.5", "Si 1.3", "N 1.0"], "band": [[0.0, 0.0], [0.5, 0.71], [1.2, 0.47], [1.2, 0.52], [1.3, 0.51], [1.2, 0.53], [1.2, -0.14], [1.1, -0.03], [1.2, -0.06], [2.0, 0.01], [2.1, 0.47]], "band's_warnings": ["neb_end_point"], "other_bands'_tops_eV": ["1.05 (unfinished)"], "moved_with_spin": false, "rise_in_the_cell's_pressure_from_start_to_top_GPa": 0.17, "estimated_change_at_a_relaxed_volume_eV": {"barrier": -0.02}}, "notes_on_the_results": {"doubts": ["At the end, the guest lies over 1 Å from its place in the hop of the host's own atom."]}}], "run_times": ["r²SCAN relaxations and elastic bands in our DFT code, for a hop into a vacancy, 4 runs (111 atoms): 23 to 46 s each on one H200.", "searches for lower electronic states, and single points in r²SCAN, PBEsol and RPBE, in our DFT code, 7 runs (111 to 112 atoms): 25 to 129 s each on one H200.", "a search for paths on the learned potential PET-MAD-S 1.6, 4 runs (111 atoms): 389 to 941 s each on 4 vCPUs (AMD EPYC, Intel Xeon).", "r²SCAN relaxations and elastic bands in our DFT code, for a hop into a vacancy, 4 runs (111 atoms): 50 to 127 s each on one H100.", "searches for lower electronic states, and single points in r²SCAN, PBEsol and RPBE, in our DFT code, 9 runs (111 to 112 atoms): 27 to 134 s each on one H100.", "r²SCAN relaxations in our DFT code, of a guest on the host's site, 4 runs (112 atoms): 186 to 238 s each on 8 vCPUs (AMD EPYC 9755).", "r²SCAN relaxation of an element's crystal in our DFT code, 2 runs (2 to 12 atoms): 8 to 12 s each on 8 vCPUs (AMD EPYC).", "PBEsol relaxation of an element's crystal in our DFT code, 2 runs (2 to 12 atoms): 7 to 8 s each on 8 vCPUs (AMD EPYC).", "RPBE relaxation of an element's crystal in our DFT code, 2 runs (2 to 12 atoms): 7 to 9 s each on 8 vCPUs (AMD EPYC)."]}